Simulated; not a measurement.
{"formula": "Mg3Ti2TaN6", "space_group": "C2/m", "property": "electric field gradients and quadrupole couplings", "method": {"name": "r²SCAN", "program": "dft", "known_error": "In our tests on 74 crystals, 83 quadrupole couplings of various elements lay typically 10% from the measured ones, and within 25% four times in five, though small ones can be far off."}, "notes": ["The gradients are for atoms at rest. Vzz is the tensor's principal value of largest size. A coupling is the size of eQVzz/h, for the isotope's tabulated quadrupole moment Q (Stone, IAEA, INDC(NDS)-0833, 2021). A site's number counts its element's sites in the structure's order.", "Spin–orbit coupling is left out, which can move the gradients at and beside Ta. In our tests it moved some heavy elements' by next to nothing, and Bi's in Bi₂Se₃ by over half."], "caution": "Some of these results are doubtful; see the notes after them.", "values": {"sites": {"Mg1": {"Vzz_1e21_V_per_m2": 0.1, "asymmetry": 0.53, "isotope": "25Mg", "quadrupole_coupling_size_MHz": 0.499, "highest_NQR_line_MHz": 0.142}, "Mg2": {"Vzz_1e21_V_per_m2": 0.1, "asymmetry": 0.91, "isotope": "25Mg", "quadrupole_coupling_size_MHz": 0.476, "highest_NQR_line_MHz": 0.128}, "Ti": {"Vzz_1e21_V_per_m2": -0.73, "asymmetry": 0.4, "isotope": "49Ti", "quadrupole_coupling_size_MHz": 4.33, "highest_NQR_line_MHz": 0.913}, "Ta": {"Vzz_1e21_V_per_m2": -3.85, "asymmetry": 0.94, "isotope": "181Ta", "quadrupole_coupling_size_MHz": 295, "highest_NQR_line_MHz": 57.2}, "N1": {"Vzz_1e21_V_per_m2": -0.82, "asymmetry": 0.31, "Vzz_axis": "along its bonds to Mg and Ta", "isotope": "14N", "quadrupole_coupling_size_MHz": 0.407, "highest_NQR_line_MHz": 0.337}, "N2": {"Vzz_1e21_V_per_m2": -0.29, "asymmetry": 0.22, "Vzz_axis": "at 37° to its shortest bond (to Ti)", "isotope": "14N", "quadrupole_coupling_size_MHz": 0.145, "highest_NQR_line_MHz": 0.116}, "N3": {"Vzz_1e21_V_per_m2": 0.58, "asymmetry": 0.32, "Vzz_axis": "along its bonds to Mg and Ti", "isotope": "14N", "quadrupole_coupling_size_MHz": 0.285, "highest_NQR_line_MHz": 0.236}}}, "structure": {"cell": {"a": 13.326, "b": 3.031, "c": 6.13, "beta": 104.22}, "sites": [["Mg", "2a", 0, 0, 0], ["Mg", "4i", 0.3307, 0, 0.6678], ["Ti", "4i", 0.3297, 0, 0.1609], ["Ta", "2c", 0, 0, 0.5], ["N", "4i", 0.1627, 0, 0.5917], ["N", "4i", 0.1711, 0, 0.0734], ["N", "4i", 0.4977, 0, 0.2578]], "relaxed_in": "r²SCAN", "starting_structure": "a calculated one from the Alexandria database"}, "ground_state": {"method": "r²SCAN", "program": "dft", "energy_above_hull_meV_per_atom": 19, "magnetic_order": "none"}, "notes_on_the_results": {"notes": ["By Löwdin's projections, N1's p orbital along the axis of Vzz holds 1.54 electrons, and the two across it 1.51 each on average; N2's p orbital along the axis of Vzz holds 1.53 electrons, and the two across it 1.51 each on average; N3's p orbital along the axis of Vzz holds 1.51 electrons, and the two across it 1.53 each on average. These counts move charge from anions to cations, so they compare only between sites with like neighbours, and to about 0.03 electron. In our tests an imbalance of under 0.2 electron followed the gradient poorly.", "At Mg1, Mg2, Ti and Ta, a coarser mesh of k-points may change the gradient by up to a quarter, or by 0.04 × 10²¹ V/m² where it is small.", "Where the asymmetry is near 1, Vzz's sign and axis say little.", "The remaining notes are on the crystal's structure and ground state.", "The ground state's Fermi level lies about 1.0 eV above a gap of about 0.7 eV, with 1 electron between them for every 12 atoms."]}, "run_times": {"this_property": ["r²SCAN single point with electric field gradients, 2 runs (12 atoms): 10 s (756 k-points) and 14 s (1,617 k-points) on 16 vCPUs (AMD EPYC).", "r²SCAN single point (12 atoms, 756 k-points): 17 s on 16 vCPUs (Intel Xeon).", "Together these used 11 vCPU-minutes."]}}